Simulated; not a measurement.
{"formula": "LaPdSb2", "space_group": "P4/nmm", "property": "pair of antisites", "of": {"defect": "Pd and Sb on each other's sites", "charge": 0}, "method": {"name": "r²SCAN+rVV10 supercell, relaxed in a fixed cell", "program": "dft", "known_error": "It wasn't checked against measurement; in our tests larger cells changed it by up to 0.52 eV, and may change it by more where the two atoms aren't neighbours or leave their sites."}, "notes": ["Two nearby atoms of unlike elements, from among La, Pd and Sb, were exchanged in a supercell of 48 atoms that repeats every 10.1 Å, and all atoms were relaxed in the fixed cell.", "An element's sites are numbered in the order in which the structure lists them.", "The values leave out spin–orbit coupling."], "structure": {"origin_choice": 2, "cell": {"a": 4.502, "c": 10.105}, "sites": [["La", "2c", 0.25, 0.25, 0.2492], ["Pd", "2a", 0.75, 0.25, 0], ["Sb", "2b", 0.75, 0.25, 0.5], ["Sb", "2c", 0.25, 0.25, 0.8557]], "relaxed_in": "r²SCAN+rVV10", "starting_structure": "a calculated one from the Materials Project"}, "values": {"energy_to_exchange_two_nearby_atoms_eV": 1.95}, "ground_state": {"method": "r²SCAN+rVV10", "program": "dft", "energy_above_hull_meV_per_atom": 10, "magnetic_order": "none"}, "notes_on_the_results": {"notes": ["The cheapest pair that stays exchanged is Pd–Sb1 (5.05 Å), whose exchange takes 1.95 eV.", "The mean distance to the atoms that were nearest to each site goes from 2.68 to 3.01 Å with Sb on Pd's site (4 Sb) and from 3.29 to 3.15 Å with Pd on Sb1's site (4 La and 4 Sb, which end at 2.80 to 3.44 Å). Those atoms are each site's nearest before the swap, and needn't be so afterwards.", "The final run's finer k-points raised the swap's energy by 0.09 eV, which is included. One Pd lies 7.1 Å away, about as far as the supercell reaches, yet its bond to one Pd, which is 4.5 Å from the defect, goes from 3.21 to 3.42 Å. So the distortion may be that of the defect and its copies together, and a lone one's may differ. A learned potential (PET-OMat) gave DFT its first guesses, and found no other low minimum by pushing the atoms around this pair, leaving aside any in which it goes back. Also relaxed: La–Sb1 (3.39 Å), 0.75 eV higher; Pd–Sb2 (5.24 Å), 1.10 eV higher. Part of that comparison is only on the relaxation's coarser k-points. La–Pd (3.38 Å) and Pd–Sb2 (2.68 Å) don't count, since on relaxing one of the two atoms goes back to its own site. But the exchange of La–Pd (3.38 Å) then leaves another defect, with an atom of Pd 4.6 Å from the nearest Pd site. That takes only about 0.1 eV, on the relaxation's k-points and with no further check, so the crystal may disorder more easily than its swap suggests. Further pairs were relaxed only with that potential, which puts La–Sb2 (3.35 Å) and La–Pd (5.63 Å) higher, though it can misrank them."]}, "run_times": {"this_property": ["The learned potential PET-OMat, relaxations of a supercell with an antisite pair, 2 runs (48 atoms): 50 s (2 defect positions) and 62 s (5 defect positions) on 16 vCPUs (AMD EPYC).", "r²SCAN+rVV10 relaxation in a fixed cell, 7 runs (48 atoms, 18 k-points): from 53 s (6 steps) to 4.0 min (28 steps) on 16 vCPUs, summing to 14 min.", "r²SCAN+rVV10 single point, 14 runs (48 atoms): from 59 s (18 k-points, spin-polarised) to 8.2 min (120 k-points) on 16 vCPUs, summing to 41 min.", "r²SCAN+rVV10 single point, 2 runs (8 atoms): 14 s (108 k-points) and 2.9 min (720 k-points) on 4 vCPUs (Intel Xeon).", "Together these used 15 vCPU-hours.", "Its runs, timed or not, include those on the perfect crystal."]}}